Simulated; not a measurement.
{"formula": "SrCa2SnTe4", "space_group": "P2/m", "property": "surface energy and band edges", "of": {"face": "(1 0 -1)", "terminations": ["CaSnTe2, with SrCaTe2 at 3.22 Å beneath it as cut", "SrCaTe2, with CaSnTe2 at 3.22 Å beneath it as cut"]}, "method": {"name": "r²SCAN+rVV10 on a slab, with HSE06 for the band edges that are marked so", "program": "dft", "known_error": "In our tests on ten faces, ionisation energies were on average 0.4 eV off in HSE06 and 0.8 in r²SCAN, and up to 1.1 and 1.7 too low (MgO), and seven faces' affinities 0.3 and 0.4 eV off on average, and up to 0.9 and 1.2; the surface energy is untested."}, "notes": ["The band edges are the crystal's own, and leave out the face's states in the gap, which either side may hold.", "The cut breaks 4.8 Ca–Te (3.16 to 3.22 Å), 2.4 Sn–Te (3.23 Å) and 2.4 Sr–Te (3.28 Å) bonds per nm², for the two new faces together.", "The slab's two sides differ, so its energy and stress are their means, and any pair of numbers is in the order of the terminations.", "The slab is bare and stoichiometric. A learned potential (PET-OMat) chose its cut and starting positions, from which r²SCAN+rVV10 relaxed it, with its middle held. A reconstruction may have been missed.", "The values leave out spin–orbit coupling.", "The remaining notes are on the crystal's structure and ground state.", "The gap in r²SCAN+rVV10 is typically 20 to 30% too narrow, by our tests."], "values": {"mean_surface_energy_J_per_m2": 0.42, "ionisation_energy_eV": [5.09, 4.18], "electron_affinity_eV": [3.13, 2.22], "ionisation_energy_hse06_eV": [5.23, 4.33], "electron_affinity_hse06_eV": [2.97, 2.07], "filled_surface_states_above_valence_top_eV": 0.34, "mean_tensile_surface_stress_averaged_over_directions_N_per_m": 0.6, "outer_atoms_move_out_from_slab_middle_A": [{"Te": 0.01, "Ca": -0.16, "Sn": -0.15}, {"Te": 0.06, "Sr": -0.04, "Ca": -0.13}]}, "structure": {"cell": {"a": 7.885, "b": 4.548, "c": 7.912, "beta": 109.41}, "sites": [["Sr", "1a", 0, 0, 0], ["Ca", "1f", 0, 0.5, 0.5], ["Ca", "1g", 0.5, 0, 0.5], ["Sn", "1e", 0.5, 0.5, 0], ["Te", "2m", 0.2536, 0, 0.7444], ["Te", "2n", 0.2584, 0.5, 0.2593]], "relaxed_in": "r²SCAN+rVV10", "starting_structure": "a calculated one from the Alexandria database", "slab": {"atoms": 24, "thickness_A": 19.3, "surface_cell": {"a": 4.55, "b": 9.13, "gamma": 90.0}}}, "ground_state": {"method": "r²SCAN+rVV10", "program": "dft", "energy_above_hull_meV_per_atom": 35, "magnetic_order": "none"}, "run_times": {"this_property": ["The learned potential PET-OMat, first guess at the structure, which DFT may not use (8 atoms): 7 s on 4 vCPUs (Intel Xeon).", "The learned potential PET-OMat, screening and relaxations of candidate slabs, 3 runs (at most 128 atoms): from 34 s (1 face) to 3.0 min (14 faces) on 16 vCPUs (Intel Xeon), summing to 4.1 min.", "r²SCAN+rVV10 relaxation in a fixed cell, 6 runs (cell with vacuum): from 15 s (32 atoms, 4 k-points, 4 steps) to 1.7 min (48 atoms, 4 k-points, 5 steps) on 16 vCPUs, summing to 6.1 min.", "r²SCAN+rVV10 single point, 8 runs (cell with vacuum): from 20 s (32 atoms, 4 k-points) to 94 s (48 atoms, 9 k-points) on 16 vCPUs (Intel Xeon), summing to 5.2 min.", "r²SCAN+rVV10 single point, 5 runs: from 15 s (8 atoms, 60 k-points) to 47 s (16 atoms, 15 k-points, cell with vacuum) on 4 vCPUs (Intel Xeon), summing to 2.4 min.", "r²SCAN+rVV10 single point with band energies, 3 runs (cell with vacuum): from 85 s (24 atoms, 15 k-points, bands at 18 k-points) to 4.0 min (48 atoms, 9 k-points, bands at 14 k-points) on 16 vCPUs (Intel Xeon), summing to 8.5 min.", "r²SCAN+rVV10 single point with band energies (8 atoms, 45 k-points, bands at 1 k-point): 16 s on 4 vCPUs (Intel Xeon).", "HSE06 single point with band energies (8 atoms, 45 k-points, bands at 4 k-points): 28 s on 16 vCPUs (Intel Xeon).", "HSE06 single point, 3 runs (cell with vacuum): from 80 s (16 atoms, 6 k-points) to 2.0 min (32 atoms, 4 k-points) on 16 vCPUs (Intel Xeon), summing to 5.1 min.", "Together these used 8.1 vCPU-hours.", "These runs were for 3 cuts of its faces together."]}}